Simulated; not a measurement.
{"formula": "La2B3C2", "space_group": "P2/m", "property": "orbital make-up of the electronic states", "method": {"name": "r²SCAN, with Löwdin's projections of the states", "program": "our DFT code", "known_error": "In our tests on 61 crystals, our DFT code and VASP agreed within 0.05 eV on a centre and 1 point on a share nine times in ten, but another choice of orbitals often changes a share by 10 to 60% of itself, and typically moves a centre by 0.1 eV, or by 0.3 for an early metal's d and 0.7 for a metal's p."}, "notes": ["Our DFT code projects the states on free atoms' orbitals, made orthogonal by Löwdin's method, and our own script averages over energy, so counts and shares are approximate.", "A shell's centre is the mean energy of the middle 80% of its filled states, over all its element's atoms, and its marks are the means around their 10% and 90% points. Its count includes its share of the bonds, so a formally empty shell has one too.", "Energies are from the Fermi level, and states are counted down to −12 eV, or −17 for La 5d, B 2p and C 2p. A shell may have gaps between its marks, so its centre is a mean and needn't be a level. Weight in a distant band can pull a mark far out, and the centre too.", "Densities of states are of both spins, and are converged to about 5%, except beside narrow peaks and in dips. Those at the Fermi level are averaged over about 0.1 eV, so beside a steep edge they take in its tail.", "The rest of the states lies in shells that aren't named, such as most elements' outer s, or in no orbital, as between the atoms. Most metals' empty p shells aren't projected on, so their neighbours' counts and shares take in part of that weight.", "The d shell of La is wide enough to take in part of the neighbours' states, so its weight in the filled states and at the Fermi level can be too high.", "The f shell of La is empty in the free atom, so its count is mixed in from other states, and its weight in the filled states and at the Fermi level depends much on the projection."], "caution": "The crystal's structure or ground state is in some doubt; see the notes after the results.", "values": {"filled_shells": {"La 5d": {"electrons_per_atom": 1.8, "centre_eV": -2.73, "lower_mark_eV": -9.7, "upper_mark_eV": -0.3}, "La 4f": {"electrons_per_atom": 0.2, "centre_eV": -1.78, "lower_mark_eV": -5.4, "upper_mark_eV": -0.2}, "B 2p": {"electrons_per_atom": 2.3, "centre_eV": -4.52, "lower_mark_eV": null, "upper_mark_eV": -0.9}, "C 2p": {"electrons_per_atom": 3.4, "centre_eV": -4.8, "lower_mark_eV": -9.0, "upper_mark_eV": -1.4}}, "states_at_the_fermi_level_per_eV_per_atom": 0.37, "mean_states_per_eV_per_atom_in_ranges_from_the_fermi_level": {"−1.5 to 0 eV": 0.36, "−0.3 to 0 eV": 0.37, "0 to 0.3 eV": 0.37, "0 to 1.5 eV": 0.28}, "shares_at_the_fermi_level_percent": {"La 5d": 49, "B 2p": 26, "C 2p": 13, "La 4f": 7, "the rest": 6}, "states_at_the_fermi_level_per_eV_per_atom_of_its_element": {"La 5d": 0.63, "La 4f": 0.085, "B 2p": 0.22, "C 2p": 0.16}}, "structure": {"cell": {"a": 3.887, "b": 3.874, "c": 7.253, "beta": 107.03}, "sites": [["La", "2m", 0.3133, 0, 0.7343], ["B", "1b", 0, 0.5, 0], ["B", "2n", 0.3039, 0.5, 0.4174], ["C", "2n", 0.1545, 0.5, 0.2058]], "relaxed_in": "r²SCAN", "starting_structure": "a calculated one from the Alexandria database"}, "ground_state": {"method": "r²SCAN", "program": "our DFT code", "energy_above_hull_meV_per_atom": 35, "magnetic_order": "ferromagnetic"}, "notes_on_the_results": {"notes": ["Part of B 2p lies far down, among the s bands, which pull its lower mark down to −11.0 eV, so that isn't given as a value.", "Within 1.5 eV of the Fermi level the density of states, per eV and atom and averaged over about 0.1 eV, is highest (0.41) at −0.45 eV. It stays above half of that from −1.88 to +0.47 eV, which reaches beyond those 1.5 eV. Within 1.5 eV of the Fermi level it is lowest (0.17) at +0.65 eV.", "The remaining notes are on the crystal's structure and ground state.", "DFT often gives a metal weak moments that the real one lacks, so this one's may not be real."]}, "run_times": {"this_property": ["Our DFT code, r²SCAN single point with density of states (7 atoms, 450 k-points, 2,890-point k-mesh for the density of states, spin-polarised): 84 s on 16 vCPUs (Intel Xeon)."]}}